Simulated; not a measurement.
{"formula": "Rb2BeBr4", "space_group": "P2_1/m", "property": "band gap", "method": {"name": "HSE06, without phonons or spin–orbit coupling, but for the values that name the coupling", "program": "dft"}, "notes": ["Coordinates of k are in the reciprocal axes of the conventional cell."], "structure": {"cell": {"a": 6.85, "b": 7.206, "c": 9.589, "beta": 109.88}, "sites": [["Rb", "2e", 0.1634, 0.25, 0.4001], ["Rb", "2e", 0.3027, 0.25, 0.9692], ["Be", "2e", 0.6743, 0.25, 0.7731], ["Br", "2e", 0.834, 0.25, 0.0195], ["Br", "2e", 0.8981, 0.25, 0.6553], ["Br", "4f", 0.4769, 0.0049, 0.7137]], "relaxed_in": "r²SCAN+rVV10", "starting_structure": "a calculated one from the Alexandria database"}, "values": {"band_gap_eV": 5.72, "gap_type": "direct", "valence_top_at": "Γ", "conduction_bottom_at": "Γ", "least_direct_gap_eV": 5.72, "band_gap_with_spin_orbit_eV": 5.65}, "ground_state": {"method": "r²SCAN+rVV10", "program": "dft", "energy_above_hull_meV_per_atom": 0, "band_gap_eV": 5.13, "magnetic_order": "none"}, "notes_on_the_results": {"notes": ["The valence bands are as high at the zone-boundary point k = (0, 0, 0.5), to within 0.01 eV.", "The gap with spin–orbit coupling is HSE06's, less the 0.07 eV that the coupling takes from the gap in r²SCAN on this structure."], "on_the_method": {"known_error": "In our tests on ten ionic halides to which it gave 4 to 6 eV, HSE06 was 1.1 to 2.6 eV narrower than the measured band gap."}}, "run_times": {"this_property": ["HSE06 single point with band energies (14 atoms, 12 k-points, bands at 7 k-points): 17 s on 16 vCPUs (Intel Xeon).", "r²SCAN single point (14 atoms, 24 k-points): 5 s on 4 vCPUs (AMD EPYC).", "r²SCAN single point (14 atoms, 90 k-points): 9 s on 16 vCPUs (Intel Xeon).", "r²SCAN single point with band energies (14 atoms, 24 k-points, bands at 76 k-points): 8 s on 16 vCPUs (Intel Xeon).", "r²SCAN single point with band energies (14 atoms, 24 k-points, bands at 16 k-points): 7 s on 4 vCPUs (AMD EPYC).", "r²SCAN+SOC single point with band energies (14 atoms, 24 k-points, with a search for the band edges over many further k-points): 8 s on 16 vCPUs (AMD EPYC).", "Together these used 12 vCPU-minutes.", "Of these, the runs added for a study of the band edges with spin–orbit coupling (methods run: r²SCAN, r²SCAN+SOC) used 7.5 vCPU-minutes.", "A calculation may also rest on runs that weren't added for it."]}}